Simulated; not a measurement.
{"formula": "Ba2ZnMoO6", "space_group": "Fm-3m", "property": "point defect", "of": {"defect": "O vacancy"}, "method": {"name": "r²SCAN supercell at one k-point, searched from several starting structures in PBEsol, corrected for its size, and set against HSE06's band edges", "program": "VASP 6.6.1, with our DFT code for the band edges and the permittivity, and pydefect 0.10.1 for the correction", "known_error": "Seven anion vacancies' levels were 0.6 eV from measured ones on average; formation energies were 0.5 eV off for Schottky and Frenkel pairs, nearly all in halides, and a like calculation of neutral oxygen vacancies was 0.8 eV off."}, "notes": ["Charges from +2 to 0 were calculated, in a supercell of 60 atoms whose images lie 9.9 Å apart. There, at one mean-value k-point, away from Γ, VASP relaxed seven defect structures with PBEsol, and then, with r²SCAN, the best at each charge that the defect held. A relaxation stops, often at its first step in the second functional, once it is predicted to gain under 4 meV more in the first or 8 meV in the second, and that gain is counted. One that runs out of steps may have up to 50 meV left. The size correction (after Kumagai and Oba) uses a static permittivity of 39.", "In such a compound of Mo, HSE06's gap may be too wide as well as too narrow, and the levels' depths err with it. The edges' error also passes into the formation energies of charged states, and of those with a shallow or localised carrier.", "The remaining notes are on the crystal's structure and ground state.", "The gap in r²SCAN is typically 20 to 30% too narrow, by our tests."], "caution": "Some of these results are doubtful; see the notes after them.", "structure": {"cell": {"a": 8.111}, "sites": [["Ba", "8c", 0.25, 0.25, 0.25], ["Zn", "4a", 0, 0, 0], ["Mo", "4b", 0.5, 0.5, 0.5], ["O", "24e", 0.2626, 0, 0]], "relaxed_in": "r²SCAN", "starting_structure": "a calculated one from the Materials Cloud three-dimensional crystals database, as copied in the data set Massive Atomic Diversity"}, "values": {"host_band_gap_eV": 3.62, "stable_charges": [2, 1, 0], "further_charges_may_be_stable": true, "transition_levels": [{"charges": "+2/+1", "above_valence_band_eV": 2.77, "below_conduction_band_eV": 0.85, "kind": "electron localised at the defect"}, {"charges": "+1/0", "above_valence_band_eV": null, "below_conduction_band_eV": null}], "formation_energy_with_fermi_level_at_valence_band_top_eV": {"+2": -4.92, "+1": -2.15, "0": null}, "formation_energy_with_fermi_level_in_mid_gap_eV": -1.3, "growth_for_these_energies": {"favours_the_defect": "most", "chemical_potentials_from_elements_at_0_K_eV": {"O": -3.31}, "in_equilibrium_with": ["solid Ba₂MoO₅ (structure by analogy)", "solid BaZn₁₃ from the Materials Project", "solid BaMoO₄ from the Materials Project"]}, "opposite_growth": {"chemical_potentials_from_elements_at_0_K_eV": {"O": -1.1}, "in_equilibrium_with": ["O₂ gas at 1000 K and 1 bar"], "adds_to_formation_energy_eV": 2.21}, "unpaired_electrons": {"+2": 0, "+1": 1}, "capture_of_a_carrier": {"charge_before": 1, "captures": "hole", "zero_phonon_line_eV": 2.77, "relaxation_energy_eV": 0.85, "mean_phonon_energy_meV": 69, "huang_rhys_factor": 12.4, "classical_barrier_to_nonradiative_capture_eV": 1.08, "emission_peak_if_radiative_eV": 1.92, "emission_width_at_300_K_eV": 0.61}}, "ground_state": {"method": "r²SCAN", "program": "our DFT code", "energy_above_hull_meV_per_atom": 0, "magnetic_order": "none"}, "notes_on_the_results": {"notes": ["Aligned by the mean electrostatic potential, HSE06's valence-band top lies 0.79 eV below r²SCAN's, and its conduction-band bottom 0.24 eV above r²SCAN's, whose gap is 2.59 eV with the supercell's settings. Unless it is said below, a deep level stays put while those edges move, so its depth changes by that edge's shift.", "At the level (+2/+1) the electron is localised on a single Mo (one with 5 O neighbours). Its energy is taken from the orbital that it fills, in the distorted cell with that orbital empty, since r²SCAN would spread it out, and moves with the conduction-band bottom from r²SCAN to HSE06. The level (+1/0) isn't given: a further electron may well be held like the one before it, but this method can't show how deeply. It isn't known whether the defect can turn negative.", "At a charge of +2, its nearest Mo (at first 1.93 Å away) moves about 0.25 Å outwards, and its nearest Zn (at first 2.13 Å away) moves about 0.15 Å outwards. At a charge of +1 the defect has the localised electron. 68% of its orbital is on one Mo, with 26% in all on three O nearby. The Mo's 5 bonds to O, of 1.77 to 1.88 Å, change by between −0.02 and +0.11 Å.", "At a charge of +1 the defect can capture a hole from the valence-band top, which frees 2.77 eV. The atoms then move, by 2.5 amu^½ Å in mass-weighted distance, and give 0.85 eV to phonons, so the emission peaks at 1.92 eV. Of that relaxation, 0.25 eV is the correction for the cell's size, mostly for the ions' polarisation beyond it. The motion and its forces are only those within the cell. By the forces that set off that motion, the phonons' mean energy is 69 meV, and so the Huang–Rhys factor is 12. That makes the band 0.57 eV wide at half its height in the cold, and 0.61 eV at 300 K. The two states' parabolas cross 1.1 eV up, which is the classical barrier to capture without light. Any error in HSE06's gap passes into these energies. Stiff modes rule the phonons' mean energy, so the Huang–Rhys factor is a lower bound. The hole is taken from its band's edge, though by this method it first traps itself in this crystal, by 0.49 eV, which would lower the zero-phonon line by as much. In our tests in GaN, this method's emission peaks were 0.15 to 0.9 eV too low.", "These further numbers aren't settled. A state at a charge of 0 isn't counted, since this method can't put a further, loosely held electron on the same footing as the trapped first one. If it is counted, then by r²SCAN's own states, at +2 and 0, without the trapped one, (+2/0) lies 0.08 eV below the conduction-band bottom.", "By this method an electron also traps itself in the perfect crystal, by 0.36 eV, so no more than the rest of its depth binds it to the defect.", "These numbers aren't settled, and are only for information. With the Fermi level at the valence-band top, the formation energy came out at 1.46 eV or less at a charge of 0. A bound isn't a run's energy, but that of the next charge with a weakly bound carrier added.", "O₂ is taken as no richer than at 1000 K and 1 bar, and all else is at 0 K. With the Fermi level less than 2.46 eV above the valence-band top its energy is below zero, so it would form until it had pushed the Fermi level back."]}, "run_times": {"this_property": ["Our DFT code, r²SCAN single point (10 atoms, 4×4×4 k-mesh): 4 s on 4 vCPUs (Intel Xeon 6975P-C).", "Our DFT code, HSE06 single point with band energies (10 atoms, 4×4×4 k-mesh, bands at 2 k-points): 24 s on 16 vCPUs (AMD EPYC).", "Our DFT code, r²SCAN single point with band energies (10 atoms, 5×5×5 k-mesh, bands at 4 k-points): 4 s on 4 vCPUs (AMD EPYC).", "Our DFT code, r²SCAN DFPT Γ-point phonons, permittivity and Born charges with their ground state (10 atoms, 5×5×5 k-mesh, further k-points of its own for the field's response): 19 s on 16 vCPUs (AMD EPYC).", "pydefect, finite-size charge corrections, 8 runs: 2 to 3 s each on 4 vCPUs (AMD EPYC), summing to 17 s.", "Its runs, timed or not, include those on the perfect crystal, and any on an element, but not those behind its hull of competing phases."]}}